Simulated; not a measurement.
{"formula": "InMoSbO6", "space_group": "P4_2nm", "property": "phonon spectrum", "method": {"name": "harmonic phonons by finite displacements in r²SCAN", "program": "The DFT code for the forces and phonopy 4.13 for the interpolation, with our own scripts for the force constants and sums", "known_error": "In our tests of r²SCAN on magnetic insulators, mostly with a U, the highest optical frequency at Γ, without any longitudinal shift, was typically 1% from the measured one and at worst 35% (17 crystals), and the entropy, which lacks the spins' part, up to 22% too low (4)."}, "notes": ["The force constants are from frozen waves at 8 distinct wavevectors, on a superlattice that is at least 9 Å across.", "Its magnetic state has less symmetry than its space group, as has any distortion that comes with it, which can split modes, and where it makes two kinds of one named point, the softer is listed.", "The LO–TO splitting is from Born charges and ε∞ found by perturbation theory with PBEsol+U, on the crystal as relaxed in PBEsol+U, with a U of 4.38 eV on Mo, so the longitudinal modes and the highest frequency are less sure than the rest.", "The optical frequencies at Γ are without the shift of the longitudinal modes.", "On a superlattice under 10 Å across the displacements may be off by 5% or more, since it has few of the long waves on which they rest.", "The sums over the modes are given whether or not the crystal survives to each temperature, and leave out anharmonicity, thermal expansion and the spins' part.", "An instability between the calculated wavevectors could be missed, as could a weak one to a uniform strain.", "The Debye temperature is that of a Debye spectrum with the same mean frequency, and can lie far from the usual one, which rests on the sound waves.", "The dispersion's lines are in the reciprocal axes of the conventional cell, and run from Γ up to the wave that doubles the primitive cell. A point with * is interpolated, which is least sure for the lowest branches, and can make a real mode imaginary. At ζ = 0 the longitudinal modes have their shift for that direction. On a superlattice under 10 Å across, a low mode with * can be off by half or more, as one was in our test of HfVGe. The moments make some equivalent directions unlike. Each line is only one of those, and its indices don't say which.", "The values leave out spin–orbit coupling.", "The remaining notes are on the crystal's structure and ground state.", "r²SCAN can choose the wrong magnetic order, or give one to a crystal that really has none."], "caution": "The crystal's structure or ground state is in some doubt; see the notes after the results.", "values": {"has_imaginary_modes": false, "highest_frequency_cm-1": 748, "optical_frequencies_at_gamma_cm-1": [100, 100, 115, 118, 121, 149, 184, 186, 193, 228, 233, 236, 240, 242, 254, 256, 257, 258, 261, 282, 286, 300, 302, 308, 313, 364, 384, 386, 427, 439, 465, 467, 467, 472, 502, 505, 510, 522, 535, 544, 566, 580, 597, 600, 607, 618, 623, 682, 696, 725, 745], "highest_longitudinal_frequency_at_gamma_cm-1": 746, "frequencies_at_zone_boundary_cm-1": {"Z": [58, 58, 64, 64, 131, 131, 134, 134, 148, 148, 184, 184, 193, 193, 232, 232, 253, 253, 269, 269, 279, 279, 283, 283, 300, 300, 309, 309, 376, 376, 434, 434, 445, 445, 474, 474, 507, 507, 515, 515, 539, 539, 570, 570, 595, 595, 615, 615, 620, 620, 689, 689, 737, 737], "M": [77, 77, 92, 92, 114, 114, 135, 135, 188, 188, 190, 190, 227, 227, 231, 231, 240, 240, 258, 258, 273, 273, 282, 282, 293, 293, 314, 314, 368, 368, 415, 415, 459, 459, 469, 469, 487, 487, 494, 494, 503, 503, 521, 521, 575, 575, 606, 606, 684, 684, 709, 709, 732, 732], "A": [80, 81, 91, 92, 122, 122, 162, 168, 180, 181, 197, 197, 206, 208, 221, 223, 225, 227, 246, 248, 269, 274, 282, 283, 311, 311, 331, 332, 350, 351, 430, 431, 448, 457, 471, 472, 475, 479, 493, 498, 503, 503, 523, 523, 574, 576, 605, 607, 680, 688, 709, 710, 730, 730], "X": [105, 110, 122, 125, 143, 144, 148, 149, 159, 161, 174, 175, 193, 201, 214, 230, 241, 242, 260, 267, 275, 278, 282, 284, 302, 310, 321, 322, 360, 368, 385, 429, 452, 462, 473, 480, 480, 483, 495, 500, 517, 524, 552, 566, 580, 604, 617, 648, 661, 683, 689, 705, 740, 740], "R": [113, 119, 123, 124, 133, 136, 155, 160, 165, 166, 173, 180, 206, 209, 221, 225, 232, 234, 248, 259, 260, 263, 266, 280, 311, 312, 338, 342, 346, 355, 409, 420, 450, 455, 473, 476, 484, 485, 497, 502, 518, 521, 559, 560, 578, 596, 616, 638, 668, 680, 688, 713, 730, 732]}, "dispersion_cm-1": {"(ζ, 0, 0)": {"ζ = 0": [0, 0, 0, 100, 100, 115, 118, 121, 149, 184, 192, 193, 228, 233, 236, 240, 243, 254, 256, 258, 261, 278, 286, 287, 302, 308, 312, 347, 364, 384, 388, 427, 441, 465, 467, 468, 487, 502, 510, 521, 527, 542, 544, 576, 580, 597, 607, 609, 623, 682, 692, 722, 732, 745], "ζ = 1/4*": [60, 89, 103, 105, 114, 122, 132, 138, 145, 173, 176, 192, 198, 225, 234, 241, 247, 253, 255, 263, 276, 277, 283, 289, 296, 300, 313, 344, 357, 378, 392, 414, 453, 465, 470, 471, 489, 490, 496, 515, 519, 525, 555, 565, 581, 585, 617, 632, 650, 679, 687, 716, 733, 742], "ζ = 1/2": [107, 107, 123, 123, 143, 143, 149, 149, 160, 160, 177, 177, 199, 199, 220, 220, 239, 239, 265, 265, 275, 275, 281, 281, 307, 307, 324, 324, 365, 365, 398, 398, 465, 465, 472, 472, 480, 480, 497, 497, 520, 520, 561, 561, 584, 584, 634, 634, 667, 667, 699, 699, 737, 737]}, "(ζ, ζ, 0)": {"ζ = 0": [0, 0, 0, 100, 101, 115, 118, 121, 149, 185, 189, 196, 228, 234, 236, 240, 243, 255, 256, 258, 260, 279, 284, 287, 301, 308, 312, 349, 364, 384, 387, 428, 440, 465, 467, 470, 485, 503, 509, 522, 528, 538, 549, 571, 584, 597, 604, 613, 621, 682, 694, 723, 730, 745], "ζ = 1/4*": [56, 80, 94, 125, 127, 130, 140, 149, 167, 171, 180, 191, 195, 204, 226, 237, 247, 250, 258, 266, 268, 281, 283, 290, 297, 300, 311, 338, 355, 375, 393, 421, 454, 462, 471, 476, 479, 489, 494, 504, 515, 530, 541, 549, 574, 600, 603, 631, 662, 676, 695, 717, 729, 746], "ζ = 1/2": [77, 77, 92, 92, 114, 114, 135, 135, 188, 188, 190, 190, 227, 227, 231, 231, 240, 240, 258, 258, 273, 273, 282, 282, 293, 293, 314, 314, 368, 368, 415, 415, 459, 459, 469, 469, 487, 487, 494, 494, 503, 503, 521, 521, 575, 575, 606, 606, 684, 684, 709, 709, 732, 732]}, "(0, 0, ζ)": {"ζ = 0": [0, 0, 0, 100, 100, 115, 118, 121, 149, 184, 186, 193, 228, 233, 236, 240, 243, 254, 256, 257, 259, 261, 284, 286, 301, 302, 308, 313, 364, 384, 420, 427, 463, 465, 467, 467, 502, 505, 510, 520, 534, 544, 566, 580, 597, 599, 607, 617, 623, 642, 682, 700, 726, 745], "ζ = 1/4*": [31, 31, 68, 86, 86, 122, 126, 131, 160, 172, 185, 187, 196, 221, 234, 236, 248, 255, 260, 264, 265, 281, 283, 289, 299, 301, 302, 315, 368, 382, 425, 430, 454, 455, 472, 472, 504, 506, 511, 519, 535, 543, 567, 577, 595, 598, 608, 617, 622, 632, 683, 696, 730, 743], "ζ = 1/2": [58, 58, 64, 64, 131, 131, 134, 134, 148, 148, 184, 184, 193, 193, 232, 232, 253, 253, 269, 269, 279, 279, 283, 283, 300, 300, 309, 309, 376, 376, 434, 434, 445, 445, 474, 474, 507, 507, 515, 515, 539, 539, 570, 570, 595, 595, 615, 615, 620, 620, 689, 689, 737, 737]}}, "density_of_states": {"bin_width_cm-1": 40, "percent_of_modes": [0, 1, 5, 8, 8, 7, 11, 8, 4, 2, 3, 8, 9, 5, 4, 4, 3, 5, 4]}, "mean_frequency_cm-1": 371, "mean_frequency_by_element_cm-1": {"In": 179, "Mo": 243, "Sb": 230, "O": 447}, "debye_temperature_of_the_mean_frequency_K": 711, "widest_gap_cm-1": 0, "zero_point_energy_meV_per_atom": 68.9, "vibrational_free_energy_meV_per_atom": {"50 K": 69, "100 K": 68, "200 K": 60, "298 K": 45, "600 K": -37, "1000 K": -200}, "vibrational_entropy_J_per_K_mol_atoms": {"50 K": 0.8, "100 K": 3.9, "200 K": 11.3, "298 K": 18.0, "600 K": 32.9, "1000 K": 45.0}, "isochoric_heat_capacity_J_per_K_mol_atoms": {"50 K": 2.2, "100 K": 7.1, "200 K": 14.6, "298 K": 18.8, "600 K": 23.0, "1000 K": 24.2}, "isochoric_specific_heat_at_298_K_J_per_g_K": 0.395, "mean_on_site_force_constant_N_per_m": {"In": 279, "Mo": 414, "Sb": 501, "O": 217}, "rms_displacement_along_one_axis_at_298_K_Å": {"In": 0.062, "Mo": 0.055, "Sb": 0.054, "O": 0.076}, "rms_displacement_along_one_axis_at_0_K_Å": {"In": 0.032, "Mo": 0.03, "Sb": 0.028, "O": 0.054}, "rms_displacement_by_axis_at_298_K_Å": {"In": {"c": 0.055, "perpendicular to c": 0.066}, "Mo": {"c": 0.051, "perpendicular to c": 0.057}, "Sb": {"c": 0.05, "perpendicular to c": 0.056}, "O": {"c": 0.067, "perpendicular to c": 0.081}}}, "structure": {"cell": {"a": 4.741, "c": 9.609}, "sites": [["In", "2a", 0, 0, 0], ["Mo", "2a", 0, 0, 0.3323], ["Sb", "2a", 0, 0, 0.6665], ["O", "4c", 0.1843, 0.1843, 0.5017], ["O", "4c", 0.2004, 0.2004, 0.8227], ["O", "4c", 0.2033, 0.2033, 0.1733]], "relaxed_in": "r²SCAN", "starting_structure": "a calculated one from the Alexandria database"}, "ground_state": {"method": "r²SCAN", "program": "dft", "energy_above_hull_meV_per_atom": 65, "magnetic_order": "antiferromagnetic"}, "notes_on_the_results": {"notes": ["The zone's boundary is listed only where a wave doubles the cell. The softest mode there has 37% of its kinetic energy on In, 26% on Sb, 20% on Mo and 17% on O, and moves the atoms mostly perpendicular to c. In moves furthest.", "The spectrum has no gap wider than 6 cm⁻¹.", "The forces are those of its calculated antiferromagnetic order at 0 K.", "The remaining notes are on the crystal's structure and ground state.", "In its magnetic order, a distortion strains the crystal by up to 0.6% and shifts atoms by up to 0.03 Å, which is averaged out in the structure that is given.", "Without a U, the gap in r²SCAN of a compound with moments on an open d shell can be several times too narrow."]}, "run_times": {"this_property": ["r²SCAN single point, 244 runs (spin-polarised): from 85 s (36 atoms, 144 k-points) to 8.1 min (72 atoms, 72 k-points) on 16 vCPUs (AMD EPYC), summing to 17 h.", "PBEsol+U single point, 2 runs (36 atoms, 24 k-points, spin-polarised): 24 to 47 s each on 4 vCPUs (AMD EPYC).", "PBEsol+U single point (36 atoms, 90 k-points, spin-polarised): 46 s on 16 vCPUs (AMD EPYC).", "PBEsol+U search for the lowest filling of the orbitals (36 atoms, 6 k-points, spin-polarised, light settings): 2.9 min on 4 vCPUs (AMD EPYC).", "PBEsol+U relaxation (36 atoms, 24 k-points, spin-polarised, 6 steps): 27 s on 16 vCPUs (AMD EPYC).", "PBEsol+U single point with band energies, 2 runs (36 atoms, 90 k-points, spin-polarised): 55 s (bands at 20 k-points) and 1.9 min (bands at 75 k-points) on 16 vCPUs (AMD EPYC).", "PBEsol+U DFPT permittivity and Born charges with their ground state (36 atoms, 60 k-points, further k-points of its own for the field's response, spin-polarised): 6.1 min on 16 vCPUs (AMD EPYC).", "phonopy, phonon spectrum and thermal properties from given force constants (18 atoms): 5 s on 4 vCPUs (AMD EPYC).", "phonopy, phonon density of states from given force constants (18 atoms): 3 s on 4 vCPUs (AMD EPYC).", "phonopy, phonon dispersion from given force constants (18 atoms): 2 s on 4 vCPUs (AMD EPYC).", "Together these used 269 vCPU-hours."]}}